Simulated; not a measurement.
{"formula": "YNb(PO4)2(SO4)", "space_group": "Cc", "property": "spin–orbit splittings at the band edges", "method": {"name": "r²SCAN with spin–orbit coupling", "program": "dft", "known_error": "In our tests on 11 semiconductors with no atom heavier than tellurium, r²SCAN's split-off energies were typically 5% under the measured ones (in Carrier and Wei, arXiv:cond-mat/0403409), while its gaps are usually too narrow, and its spin splittings have had only one test against measurement (Sakano et al., arXiv:1205.3005)."}, "notes": ["The bands, and so the gap, were made self-consistent with spin–orbit coupling, with no atom moved.", "Coordinates of k are in the reciprocal axes of the conventional cell.", "The remaining notes are on the crystal's structure and ground state.", "The gap in r²SCAN is typically 20 to 30% too narrow, by our tests."], "values": {"r²SCAN_gap_without_the_coupling_eV": 2.96, "r²SCAN_gap_with_the_coupling_eV": 2.95, "valence_top_at": "zone-boundary point k = (1, 0, 0)", "conduction_bottom_at": "zone-boundary point k = (1, 0, 0)", "valence_spin_splitting_meV": 0, "valence_spin_splitting_coefficient_α_eV_Å": "under 0.05", "conduction_spin_splitting_meV": 0, "conduction_spin_splitting_coefficient_α_eV_Å": "under 0.05"}, "structure": {"cell": {"a": 15.516, "b": 8.941, "c": 9.257, "beta": 124.94}, "sites": [["Y", "4a", -0.0037, 0.2493, -0.0095], ["Nb", "4a", 0.217, 0.2614, 0.6495], ["P", "4a", 0.1259, 0.4718, 0.8345], ["P", "4a", 0.4655, 0.3673, 0.8286], ["S", "4a", 0.2442, 0.0814, 0.3399], ["O", "4a", 0.0509, 0.4373, 0.1764], ["O", "4a", 0.0769, 0.3584, 0.8848], ["O", "4a", 0.0673, 0.2112, 0.4883], ["O", "4a", 0.1588, 0.1605, 0.1888], ["O", "4a", 0.2013, 0.4218, 0.4962], ["O", "4a", 0.2013, 0.3873, 0.798], ["O", "4a", 0.2312, 0.0834, 0.8046], ["O", "4a", 0.2432, 0.106, 0.498], ["O", "4a", 0.3437, 0.1262, 0.3714], ["O", "4a", 0.3686, 0.2798, 0.8005], ["O", "4a", 0.4606, 0.4735, 0.3739], ["O", "4a", 0.4617, 0.3515, 0.6648]], "relaxed_in": "r²SCAN", "starting_structure": "a calculated one from the Materials Project"}, "ground_state": {"method": "r²SCAN", "program": "dft", "energy_above_hull_meV_per_atom": 42, "magnetic_order": "none"}, "notes_on_the_results": {"notes": ["Without the coupling, neither edge is a threefold level that lies clear of the other bands, so no split-off energy is given.", "Spins at the valence edge: the band's two branches lie within 1 meV of each other. Near the zone-boundary point k = (1, 0, 0) they have no splitting that is linear in k, or one with a coefficient under 0.05 eV Å.", "Spins at the conduction edge: the band's two branches lie within 1 meV of each other. Near the zone-boundary point k = (1, 0, 0) they have no splitting that is linear in k, or one with a coefficient under 0.05 eV Å. The fit gives about 0.011, which is too small to be resolved here."]}, "run_times": {"this_property": ["r²SCAN+SOC single point with band energies (34 atoms, 24 k-points, with a search for the band edges over many further k-points): 2.4 min on 16 vCPUs (AMD EPYC)."]}}